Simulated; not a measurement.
{"formula": "SrCu3Ag2", "space_group": "P6/mmm", "property": "plasma frequency and Fermi velocity", "method": {"name": "r²SCAN", "program": "The DFT code and BoltzTraP2 26.3.1", "known_error": "In our tests on 28 metals, its plasma frequencies missed the measured ones by 13% in the median and were mostly too high, most of all in the magnets Fe and FeSn, at 1.7 and 2.6 times the measured."}, "notes": ["BoltzTraP2 interpolated the bands from 2508 irreducible k-points. The sums over the Fermi surface are at 300 K, without spin–orbit coupling. The plasma frequency is Drude's, unscreened. All electrons are taken to have one mean free path λ, which isn't calculated. Correlations that make electrons heavier are left out."], "structure": {"cell": {"a": 5.408, "c": 4.277}, "sites": [["Sr", "1a", 0, 0, 0], ["Cu", "3g", 0.5, 0, 0.5], ["Ag", "2c", "1/3", "2/3", 0]], "relaxed_in": "r²SCAN", "starting_structure": "a calculated one from the Open Quantum Materials Database"}, "values": {"plasma_frequency_eV": 5.89, "rms_fermi_velocity_1e5_m_per_s": 7.97, "resistivity_times_mean_free_path_1e-16_ohm_m2": 12.2, "lowest_plasma_frequency_eV": 4.82, "highest_plasma_frequency_eV": 7.58, "resistivity_times_mean_free_path_along_best_axis_1e-16_ohm_m2": 7.89, "resistivity_times_mean_free_path_along_worst_axis_1e-16_ohm_m2": 16.8}, "ground_state": {"method": "r²SCAN", "program": "dft", "energy_above_hull_meV_per_atom": 101, "magnetic_order": "none"}, "notes_on_the_results": {"notes": ["The plasma frequency is 4.82 eV in the ab plane and 7.58 along c, with a root mean square of 5.89. On their own k-mesh, these sums have 0.38 states per eV and atom at the Fermi level.", "The resistivity times λ is 16.8 × 10⁻¹⁶ Ω m² in the ab plane and 7.89 along c, with a harmonic mean of 12.2."]}, "run_times": {"this_property": ["r²SCAN single point with band energies, 6 runs (6 atoms, 576 k-points): from 8 s (bands at 72 k-points) to 31 s (bands at 320 k-points) on 4 vCPUs, summing to 1.8 min.", "r²SCAN single point with band energies, 4 runs (6 atoms, 576 k-points): from 5 s (bands at 396 k-points) to 10 s (bands at 1,254 k-points) on 16 vCPUs (AMD EPYC), summing to 35 s.", "BoltzTraP2, band interpolation and Boltzmann transport, 5 runs (6 atoms): from 10 s (4 bands, 72 irreducible k-points) to 56 s (5 bands, 2,508 irreducible k-points) on 4 vCPUs (Intel Xeon), summing to 1.7 min.", "Together these used 23 vCPU-minutes."]}}